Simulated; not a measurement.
{"formula": "CuGe2Te4", "space_group": "P-42m", "property": "relaxed structure and formation energy", "method": {"name": "r²SCAN+rVV10", "program": "dft"}, "notes": ["A learned potential took the relaxation's first steps, and DFT finished it. No distortion of lower symmetry was looked for, except any that an order of spins or orbitals brings, so the crystal may be unstable against one.", "The values with spin–orbit coupling rest on a further run, with no atom moved. All the others leave it out.", "The hull is built from a list of measured and predicted phases of these elements, in the same method. Most of those were relaxed by a learned potential and then loosely by DFT, which in a few left the potential's cell as it was.", "In our tests the cohesive energies of 22 transition metals missed by 0.4 eV per atom on average, and a compound carries its elements' errors in proportion.", "The states at the Fermi level are averaged over about 0.1 eV.", "The formation energy is relative to fcc Cu, diamond Ge and trigonal Te.", "Our list of phases has no other structure of this formula, so none was compared."], "structure": {"cell": {"a": 5.898, "c": 5.912}, "sites": [["Cu", "1a", 0, 0, 0], ["Ge", "2f", 0.5, 0, 0.5], ["Te", "4n", 0.2644, 0.2644, 0.2129]], "relaxed_in": "r²SCAN+rVV10", "before_relaxation": {"source": "a calculated one from the Alexandria database", "space_group": "P-42m", "cell": {"a": 5.984, "c": 5.956}, "sites": [["Cu", "1a", 0, 0, 0], ["Ge", "2f", 0.5, 0, 0.5], ["Te", "4n", 0.265, 0.265, 0.2089]]}}, "values": {"formation_energy_eV_per_atom": -0.015, "energy_above_hull_meV_per_atom": 63, "cohesive_energy_eV_per_atom": 3.2, "band_gap_eV": 0.0, "states_at_fermi_level_per_eV_per_atom": 0.41, "unenhanced_sommerfeld_coefficient_mJ_per_K2_per_mol_of_atoms": 0.97, "density_g_per_cm3": 5.81, "volume_Å3_per_atom": 29.38, "magnetic_order": "none", "formation_energy_with_spin_orbit_eV_per_atom": -0.009, "band_gap_with_spin_orbit_eV": 0.0, "states_at_fermi_level_with_spin_orbit_per_eV_per_atom": 0.42, "dimensions_of_bonding": 3, "is_polar": false, "nearest_neighbours_Å": {"Cu–Te": 2.54, "Ge–Te": 2.69}, "neighbours": {"Cu": "4 Te at 2.54 Å [CuTe₄ tetrahedron, angles 104 to 121°]", "Ge": "4 Te at 2.69 Å [GeTe₄ tetrahedron, angles 102 to 118°]", "Te": "1 Cu at 2.54 Å and 2 Ge at 2.69 Å"}, "lowest_mixture_of_other_formulas": [{"formula": "GeTe", "space_group": "R-3m", "share_of_atoms": 0.476, "formation_energy_eV_per_atom": -0.069, "structure_is_from": "Alexandria"}, {"formula": "Cu3GeTe4", "space_group": "I-42m", "share_of_atoms": 0.381, "formation_energy_eV_per_atom": -0.117, "structure_is_by_analogy": true}, {"formula": "Te", "share_of_atoms": 0.143}], "energy_above_that_mixture_meV_per_atom": 63}, "notes_on_the_results": {"notes": ["Through its 4 Te, Cu shares corners with 8 Ge. Through its 4 Te, Ge shares corners with 4 Cu and 4 Ge (Ge–Te–Ge 102°).", "No lower state came from starting with parallel spins. The first, coarse run had moments, which died in the relaxation."], "on_the_method": {"known_error": "On compounds with a large volume per atom in our tests, it missed measured formation enthalpies by 0.06 eV per atom and volumes by 1.7% on average. Its competing phases and elements may have used any of our builds. Put on one zero, their energies agreed within 0.13 meV per atom in nine of ten, but about one magnetic run in fifty ended in another state."}}, "run_times": {"relaxation_and_ground_state": ["The learned potential PET-MAD, first guess at the structure, which DFT may not use (7 atoms): 11 s on 4 vCPUs (AMD EPYC).", "r²SCAN+rVV10 single point, 5 runs (7 atoms): from 14 s (150 k-points, light settings) to 23 s (150 k-points, spin-polarised, light settings) on 4 vCPUs, summing to 84 s.", "r²SCAN+rVV10 relaxation, 2 runs (7 atoms): 13 s (200 k-points, spin-polarised, 8 steps) and 17 s (432 k-points, 5 steps) on 16 vCPUs (AMD EPYC).", "r²SCAN+rVV10 single point with band energies (7 atoms, 250 k-points, bands at 125 k-points): 11 s on 16 vCPUs (AMD EPYC).", "r²SCAN+rVV10 single point with density of states (7 atoms, 5×5×5 k-mesh, 10×10×10 k-mesh for the density of states): 16 s on 4 vCPUs (AMD EPYC).", "r²SCAN+rVV10+SOC single point with density of states (7 atoms, 5×5×5 k-mesh, 10×10×10 k-mesh for the density of states): 23 s on 16 vCPUs (AMD EPYC).", "Together these used 24 vCPU-minutes."]}}